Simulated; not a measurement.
{"formula": "AlWO4", "space_group": "P2_1/c", "property": "a calculation that gave no result", "of": {"calculation": "magnetocrystalline anisotropy", "settings": {"functional": "r2SCAN", "self-consistent": false}}, "method": {"name": "magnetocrystalline anisotropy, for the crystal as relaxed in r²SCAN+U (U = 3 eV on W)", "program": "dft"}, "notes": ["The remaining notes are on the crystal's structure and ground state.", "The gap in r²SCAN+U may be too narrow, but a U on Mo or W can also open a gap in a crystal that is really a metal.", "The magnetic orders were compared without spin–orbit coupling, which is strong on W, and can change which is lowest.", "r²SCAN+U can choose the wrong magnetic order, or give one to a crystal that really has none.", "A U can give moments to a compound with one d electron that really has none, as it does the metal SrVO₃, and VO₂, whose ions really pair."], "caution": "The crystal's structure or ground state is in some doubt; see the notes after the results.", "structure": {"cell": {"a": 5.405, "b": 4.499, "c": 5.431, "beta": 112.84}, "sites": [["Al", "2a", 0, 0, 0], ["W", "2d", 0.5, 0, 0.5], ["O", "4e", 0.1468, 0.197, 0.3392], ["O", "4e", 0.3404, 0.6929, 0.64]], "relaxed_in": "r²SCAN+U (U = 3 eV on W)", "starting_structure": "a calculated one from the Alexandria database"}, "ground_state": {"method": "r²SCAN+U", "program": "dft", "energy_above_hull_meV_per_atom": 51, "magnetic_order": "antiferromagnetic"}, "notes_on_the_results": {"notes": ["The anisotropy is not settled, since r²SCAN loses the gap that the crystal has in its ground state; and since the spins' response to spin–orbit coupling could not be solved in second variation. The finest k-mesh has 168 points, with a smearing of 0.1 eV.", "The remaining notes are on the crystal's structure and ground state.", "The crystal lies 51 meV per atom above another structure of this formula, a measured one (COD 1544388) in space group C2/m."]}, "run_times": {"this_calculation": ["r²SCAN single point with force-theorem magnetic anisotropy, stopped by an error (24 atoms, 64 k-points, spin-polarised): 40 s on 16 vCPUs (AMD EPYC).", "r²SCAN single point, 2 runs (24 atoms, spin-polarised): 17 s (64 k-points) and 35 s (168 k-points) on 16 vCPUs (AMD EPYC).", "pymatgen, Ewald sums of magnetic dipoles: 1 s on 4 vCPUs (Intel Xeon).", "Together these used 25 vCPU-minutes."]}}